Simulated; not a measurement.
{"material": "amorphous SiO₂/largely crystalline HfO₂ with an oxide layer of 75% Sm and 25% Rb", "family": "dipole layers between amorphous silica and largely crystalline hafnia", "design": {"dopant": "Rb", "codopant": "Sm", "share": 75}, "added_cations_1e14_per_cm2": {"Rb": 1.81, "Sm": 5.44}, "method": "Learned potentials made this structure. NEP89 quenched the two films, and PET-MAD relaxed them, and then, with every mass set to 25 u, melted the middle of the stack at 5000 K, held it at 3200 K for 4.5 ps, cooled it to 1400 K in 9 ps and then to 100 K, and relaxed it. r²SCAN in our DFT code at 500 eV (PAW, Γ point, dipole correction) then relaxed it for up to 12 steps, towards 0.12 eV/Å. Atoms tagged 0 stayed where the potentials put them, and those tagged 2 moved as one body. The undoped stacks' and crystalline oxides' values were calculated beforehand in our DFT code, with the same PAW files. A threshold shift is the vacuum step of a blank, which is the same stack with a layer of HfO₂, less this stack's. The learned potential is poor for open 4f shells, so it melted Y in place of Sm, and only the DFT relaxation tells the two apart. There Sm is trivalent, with its 4f electrons held in the core, so their levels are left out of the gap.", "check_against_measurements": "This method missed its check: for six elements, differences between mean shifts were 0.32 V off, where 0.25 was allowed and predicting no change gives 0.44. That supports a large change's direction, and not its size. The other quantities are unchecked. No measured shift was compared for Rb. No measured shift was compared for Sm.", "limits": "There is no silicon channel, gate metal or fixed charge, and the layer was put at the interface by hand. The potentials have no explicit long-range electrostatics. PET-MAD's energies favour large dipoles more than r²SCAN's do, so it probably exaggerates differences between layers. The slab's free faces can set its gap. The melt's height is fixed by an assumed volume for each oxide, which the added thickness mostly repeats.", "note": "This is one small glass. Its step scatters from glass to glass by 0.6 to 1.2 V, depending on the layer, so only the mean of many is a prediction. A state's shares are as our DFT code divides it among the atoms, and another division would give other shares.", "caution": "Some of these results are doubtful; see the notes after them.", "zero_of_the_shifts": "The blank only adds HfO₂ to HfO₂, which should shift nothing, yet its vacuum step lies 0.26 ± 0.05 V from that of the stack with no layer, for an unknown cause. So the zero of these shifts is unsure by about that much, and those from the blank were mostly more negative than the measured ones.", "threshold_shift_of_all_cells_V": {"mean": -0.799, "standard_error": 0.088, "cells": 126, "mean_from_the_stack_with_no_layer": -0.53}, "r2SCAN": {"vacuum_step_hafnia_less_silica_eV": -0.486, "slab_gap_eV": 4.217, "highest_filled_state_shares": {"O": 0.94, "Si": 0.01, "Hf": 0.03, "Rb": 0.0, "Sm": 0.02}, "lowest_empty_state_shares": {"O": 0.56, "Si": 0.07, "Hf": 0.12, "Rb": 0.1, "Sm": 0.14}, "threshold_shift_V": -1.063, "largest_force_left_eV_per_angstrom": 0.342, "dopants": {"Rb": {"effective_coordination_number": 5.93, "oxygen_bond_angstrom": 2.928, "share_of_its_oxygens_on_Si": 0.29, "share_of_its_oxygens_on_Hf": 0.71}, "Sm": {"effective_coordination_number": 5.5, "oxygen_bond_angstrom": 2.32, "share_of_its_oxygens_on_Si": 0.35, "share_of_its_oxygens_on_Hf": 0.69}}, "Si_O_Si_bridges": 44, "oxygens_on_one_Si": 8, "O_O_bonds": 0}, "structure_from_the_learned_potentials": {"cell_angstrom": [10.5, 10.5, 29.0], "elements": "O O Si O O O O O O O Si O O O Si Si O O Si Si O O Si Si O O Si O Si Si O Si Si Si Si Si O Si Si O Si O Si O O O O O Si O O O O O O Si O O O O O O O Si O O Si O O O O O Hf O O Hf O O O O O Hf Hf Hf O Hf O O O O Hf O O O Hf O O Hf Hf O O O O O O O Hf O O O Hf Hf Hf O O O O O O O O Hf O O O Hf Hf Hf O Hf O Hf O O Hf O O O O Hf Hf Hf O O O Rb O O Sm Sm O Rb Sm Sm O Sm O O O O O Sm", "tags": "010111010010110100001001011111000111000000000101000011110111110111111000211212212211112222212211112211211212211121122121221121121222211211221221111111111111111111", "positions_angstrom": [[8.918, 8.432, 8.368], [2.874, 10.358, 12.243], [9.775, 1.052, 7.135], [7.956, 10.264, 10.122], [9.691, 8.094, 10.774], [5.44, 0.715, 11.059], [4.837, 8.443, 7.966], [9.584, 6.47, 12.988], [6.283, 1.078, 8.582], [0.777, 1.049, 6.548], [6.391, 8.284, 12.028], [5.702, 6.305, 5.538], [0.609, 0.162, 10.987], [5.018, 6.592, 9.953], [7.134, 6.383, 6.41], [1.254, 10.088, 12.377], [3.78, 4.45, 5.283], [2.109, 9.531, 5.423], [1.842, 8.138, 6.264], [5.511, 2.351, 7.937], [7.164, 9.239, 13.037], [2.535, 3.349, 7.237], [4.111, 5.93, 5.934], [8.731, 3.365, 10.398], [6.579, 3.515, 7.714], [0.961, 8.442, 12.554], [0.43, 1.392, 9.961], [3.442, 6.031, 11.773], [0.046, 7.254, 11.858], [8.451, 8.696, 9.914], [4.159, 5.885, 7.558], [8.142, 3.76, 7.436], [2.794, 3.078, 8.806], [3.117, 3.417, 13.675], [2.238, 5.067, 11.27], [8.907, 4.925, 13.057], [8.94, 2.442, 6.835], [2.239, 0.499, 6.121], [9.228, 8.556, 6.778], [8.087, 7.658, 6.008], [5.133, 6.892, 8.401], [8.111, 5.044, 6.411], [3.501, 2.99, 5.972], [4.367, 2.756, 9.006], [4.866, 2.257, 6.462], [10.137, 2.606, 10.692], [2.849, 6.98, 5.615], [5.534, 4.386, 11.438], [3.508, 9.333, 8.296], [3.264, 0.193, 7.402], [6.653, 6.576, 7.953], [2.259, 8.384, 7.833], [7.16, 7.988, 10.604], [0.93, 6.056, 11.212], [2.141, 3.963, 12.463], [4.154, 10.153, 11.254], [0.204, 7.961, 6.321], [2.437, 4.352, 9.805], [7.481, 2.3, 10.646], [5.943, 6.769, 12.528], [4.88, 8.856, 11.822], [4.024, 2.199, 13.197], [8.663, 4.085, 8.947], [6.8, 0.897, 10.119], [3.505, 9.825, 9.811], [8.653, 4.502, 11.514], [5.027, 5.878, 11.422], [1.85, 1.878, 9.366], [9.872, 3.913, 13.892], [9.102, 10.183, 6.526], [2.8, 1.732, 5.19], [9.939, 0.973, 8.755], [10.413, 7.978, 23.383], [6.864, 5.036, 18.196], [8.767, 5.998, 16.233], [6.912, 2.73, 23.386], [3.506, 5.109, 18.316], [1.666, 4.023, 23.758], [3.413, 1.255, 21.996], [6.815, 10.345, 18.092], [10.411, 9.229, 21.8], [3.413, 2.728, 23.384], [5.168, 1.236, 17.75], [0.101, 9.298, 19.674], [5.129, 2.575, 19.569], [10.438, 3.791, 19.75], [8.663, 1.584, 23.81], [3.413, 6.506, 21.998], [6.914, 6.505, 21.998], [8.661, 9.273, 23.758], [8.663, 5.392, 22.285], [10.436, 0.034, 18.051], [10.414, 6.507, 21.994], [1.662, 1.582, 23.808], [3.549, 4.554, 16.25], [8.697, 5.098, 20.105], [1.7, 0.025, 20.138], [8.531, 0.949, 17.983], [3.413, 7.979, 23.385], [5.162, 1.582, 23.809], [10.399, 4.929, 18.104], [1.71, 8.067, 19.898], [10.412, 1.256, 21.997], [3.467, 0.04, 17.997], [5.182, 5.098, 20.173], [5.163, 6.832, 23.81], [6.91, 10.312, 14.883], [6.912, 9.228, 21.801], [10.412, 3.98, 21.803], [6.984, 2.345, 17.825], [6.715, 9.167, 19.721], [6.943, 3.601, 19.529], [6.914, 7.978, 23.385], [5.106, 7.911, 20.017], [2.17, 3.364, 15.027], [5.159, 4.023, 23.758], [8.659, 4.025, 23.76], [7.537, 1.522, 13.76], [6.913, 1.256, 21.998], [7.115, 7.541, 18.536], [8.665, 6.832, 23.81], [5.163, 0.142, 22.285], [1.645, 2.724, 19.305], [1.639, 5.096, 20.216], [3.412, 3.979, 21.8], [3.467, 3.701, 19.706], [8.639, 6.206, 18.232], [1.662, 0.143, 22.282], [5.045, 5.972, 16.449], [5.162, 5.393, 22.286], [5.162, 9.273, 23.758], [8.661, 0.144, 22.285], [6.912, 3.978, 21.802], [5.406, 0.673, 15.838], [3.429, 9.168, 19.606], [1.661, 9.273, 23.756], [10.038, 7.67, 18.506], [8.892, 2.492, 19.444], [3.413, 9.227, 21.801], [10.413, 2.729, 23.386], [5.2, 6.453, 18.57], [1.662, 5.393, 22.286], [1.662, 6.832, 23.81], [3.683, 2.727, 17.319], [10.386, 2.376, 16.504], [10.054, 8.467, 15.444], [7.467, 4.798, 13.783], [4.326, 4.431, 14.306], [6.754, 6.349, 15.187], [1.675, 6.48, 18.471], [3.561, 7.724, 18.1], [3.732, 8.583, 15.451], [9.615, 1.696, 14.465], [1.68, 1.371, 17.669], [8.54, 0.335, 15.965], [6.018, 3.017, 12.988], [0.584, 0.288, 13.66], [5.142, 10.431, 20.134], [1.922, 5.751, 16.268], [6.684, 8.43, 15.483], [8.633, 10.147, 20.006], [0.16, 4.488, 15.897]]}, "structure_after_r2SCAN": {"cell_angstrom": [10.5, 10.5, 29.0], "elements": "O O Si O O O O O O O Si O O O Si Si O O Si Si O O Si Si O O Si O Si Si O Si Si Si Si Si O Si Si O Si O Si O O O O O Si O O O O O O Si O O O O O O O Si O O Si O O O O O Hf O O Hf O O O O O Hf Hf Hf O Hf O O O O Hf O O O Hf O O Hf Hf O O O O O O O Hf O O O Hf Hf Hf O O O O O O O O Hf O O O Hf Hf Hf O Hf O Hf O O Hf O O O O Hf Hf Hf O O O Rb O O Sm Sm O Rb Sm Sm O Sm O O O O O Sm", "tags": "010111010010110100001001011111000111000000000101000011110111110111111000211212212211112222212211112211211212211121122121221121121222211211221221111111111111111111", "positions_angstrom": [[8.918, 8.432, 8.368], [2.98, 10.21, 12.208], [9.775, 1.052, 7.135], [7.945, 10.232, 10.143], [9.778, 8.149, 10.707], [5.477, 0.746, 11.048], [4.837, 8.443, 7.966], [9.486, 6.558, 12.866], [6.283, 1.078, 8.582], [0.777, 1.049, 6.548], [6.498, 8.145, 11.995], [5.702, 6.305, 5.538], [0.675, 0.16, 10.967], [5.0, 6.585, 9.946], [7.134, 6.383, 6.41], [1.367, 10.045, 12.315], [3.78, 4.45, 5.283], [2.109, 9.531, 5.423], [1.842, 8.138, 6.264], [5.511, 2.351, 7.937], [7.332, 8.78, 13.201], [2.535, 3.349, 7.237], [4.111, 5.93, 5.934], [8.728, 3.362, 10.375], [6.579, 3.515, 7.714], [0.999, 8.427, 12.512], [0.437, 1.394, 9.958], [3.443, 5.947, 11.748], [0.057, 7.272, 11.81], [8.486, 8.69, 9.903], [4.159, 5.885, 7.558], [8.142, 3.76, 7.436], [2.794, 3.078, 8.806], [3.098, 3.268, 13.587], [2.216, 5.017, 11.258], [8.887, 4.981, 12.907], [8.94, 2.442, 6.835], [2.239, 0.499, 6.121], [9.228, 8.556, 6.778], [8.087, 7.658, 6.008], [5.133, 6.892, 8.401], [8.111, 5.044, 6.411], [3.501, 2.99, 5.972], [4.367, 2.756, 9.006], [4.866, 2.257, 6.462], [10.13, 2.592, 10.718], [2.849, 6.98, 5.615], [5.528, 4.279, 11.332], [3.508, 9.333, 8.296], [3.264, 0.193, 7.402], [6.653, 6.576, 7.953], [2.259, 8.384, 7.833], [7.245, 7.895, 10.566], [0.923, 6.03, 11.227], [2.115, 3.855, 12.395], [4.262, 10.127, 11.233], [0.204, 7.961, 6.321], [2.403, 4.356, 9.77], [7.511, 2.29, 10.592], [5.947, 6.661, 12.434], [5.08, 8.9, 11.83], [3.945, 2.008, 13.135], [8.663, 4.085, 8.947], [6.825, 0.898, 10.106], [3.578, 9.805, 9.808], [8.576, 4.578, 11.383], [5.02, 5.765, 11.364], [1.848, 1.877, 9.351], [10.027, 4.05, 13.543], [9.102, 10.183, 6.526], [2.8, 1.732, 5.19], [9.939, 0.973, 8.755], [10.848, 8.454, 22.932], [7.272, 5.528, 17.713], [9.196, 6.524, 15.862], [7.348, 3.206, 22.935], [3.925, 5.609, 17.91], [2.101, 4.5, 23.306], [3.848, 1.731, 21.545], [7.246, 10.815, 17.611], [10.846, 9.706, 21.349], [3.848, 3.205, 22.933], [5.618, 1.684, 17.585], [0.528, 9.791, 19.25], [5.552, 3.072, 19.258], [10.862, 4.192, 19.339], [9.098, 2.061, 23.359], [3.848, 6.982, 21.547], [7.349, 6.981, 21.546], [9.096, 9.75, 23.307], [9.098, 5.869, 21.834], [10.9, 0.454, 17.599], [10.849, 6.984, 21.543], [2.097, 2.059, 23.357], [3.933, 4.939, 15.91], [9.088, 5.566, 19.688], [2.137, 0.498, 19.719], [9.036, 1.505, 17.551], [3.848, 8.455, 22.934], [5.597, 2.059, 23.358], [10.747, 5.351, 17.72], [2.136, 8.55, 19.481], [10.847, 1.732, 21.546], [3.875, 0.49, 17.536], [5.634, 5.614, 19.707], [5.598, 7.309, 23.359], [7.11, 10.516, 14.922], [7.347, 9.705, 21.35], [10.847, 4.456, 21.352], [7.39, 2.825, 17.511], [7.171, 9.66, 19.253], [7.348, 4.129, 19.126], [7.349, 8.454, 22.934], [5.517, 8.426, 19.526], [2.204, 3.226, 14.975], [5.594, 4.5, 23.307], [9.094, 4.501, 23.309], [7.698, 1.337, 13.379], [7.348, 1.732, 21.547], [7.567, 8.006, 18.18], [9.1, 7.309, 23.359], [5.598, 0.619, 21.834], [2.034, 3.184, 18.776], [2.073, 5.515, 19.777], [3.848, 4.455, 21.349], [3.852, 4.163, 19.246], [9.04, 6.662, 17.877], [2.096, 0.62, 21.831], [5.358, 6.284, 15.933], [5.598, 5.87, 21.834], [5.597, 9.749, 23.307], [9.096, 0.62, 21.834], [7.347, 4.454, 21.351], [5.822, 1.373, 15.523], [3.832, 9.641, 19.139], [2.096, 9.75, 23.305], [10.418, 8.137, 18.148], [9.304, 2.959, 19.105], [3.848, 9.704, 21.35], [10.848, 3.205, 22.935], [5.615, 6.966, 18.092], [2.097, 5.87, 21.834], [2.096, 7.309, 23.359], [4.148, 3.219, 17.076], [10.232, 2.708, 16.26], [10.612, 8.851, 15.393], [7.543, 4.786, 13.759], [4.318, 4.335, 14.006], [7.176, 6.891, 14.809], [2.04, 6.938, 18.02], [3.952, 8.2, 17.619], [3.837, 8.909, 14.949], [9.78, 1.827, 14.07], [2.143, 1.844, 17.008], [8.888, 0.468, 15.656], [6.029, 2.908, 13.022], [0.855, 0.301, 13.62], [5.575, 10.955, 19.604], [2.256, 6.028, 15.766], [6.462, 8.823, 15.649], [9.066, 10.642, 19.573], [0.344, 4.817, 15.524]]}, "notes_on_the_results": {"known_limit": "Where our DFT code holds a lanthanide's 4f shell in the core, it uses pslibrary's PAW files with an added f projector. That projector was set by agreement with VASP, so a repeat in VASP isn't wholly independent. "}, "run_times": ["melt and quench of 2 cells with the learned potential PET-MAD, 64 runs (162 atoms): 2,104 to 6,999 s each on 4 vCPUs (AMD EPYC, Intel Xeon).", "r²SCAN relaxation in our DFT code, 127 runs (162 atoms): 196 to 1,359 s each on 16 vCPUs (AMD EPYC, Intel Xeon).", "HSE06 single point in our DFT code, 4 runs (162 atoms): 490 to 1,117 s each on 16 vCPUs (AMD EPYC, Intel Xeon)."]}